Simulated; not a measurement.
{"molecule": "S2", "what": "The cross section and rate for the ionisation of disulfur by electrons, with its polarisability, in the gas", "formula": "S2", "smiles": "[S][S]", "about": "Each species is calculated as one molecule in vacuum, in its lowest form found. Molecules are chosen to fill series, and some have never been made.", "series": ["The ions of the elements' diatomic molecules, in the gas"], "method": {"structure": "The lowest form found of the neutral, a triplet, from starts that the learned potential OrbMol-v2 proposed. It was relaxed in ωB97X-D3(BJ), in PySCF.", "cross_section": "The binary-encounter-Bethe (BEB) model of Kim and Rudd (Phys. Rev. A 50, 3954), a formula with no fitted constant, on the binding and kinetic energies of Hartree–Fock orbitals from PySCF 2.15.1. Those are in def2-TZVP. The level with the largest share (95%) of the orbital that ωB97X-D3(BJ)'s ion lacks is moved to ωB97M-V's vertical ionisation energy, as is any that lies above that, and the others keep Hartree–Fock's energies, which are often too deep. The rates depend strongly on those levels, so they're rougher than the peak. It's the total over all the ions that a collision gives, but leaves out excitation followed by autoionisation. Orbitals of like energies are listed together. Atoms beyond Ne have that basis uncontracted, and SBKJC core potentials, after Huo and Kim (Chem. Phys. Lett. 319, 576). Ionisation from those cores is left out.", "on_G₀W₀'s_levels": "The same sum, on ωB97X-D3(BJ)'s orbitals in that basis, with their binding energies from PySCF's G₀W₀ (density-fitted, by analytic continuation), and with no level moved. Each estimates a band of the photoelectron spectrum, without spin–orbit coupling, though beyond about 20 eV a real band often breaks up into satellites. Levels that DFT puts deeper than 40 eV only keep DFT's energies, and are marked so. A level's make-up is Löwdin's, in the free atoms' orbitals. Each spin has levels of its own, which only roughly stand for the ion's multiplets.", "dipole_and_polarisability": "ωB97M-V without its VV10 term, in PySCF, with all electrons in x2c-TZVPPall and diffuse functions. The polarisability is the electronic part alone, from the dipole in small static fields."}, "checks_against_measurements": ["On 13 measured peak cross sections of main-group molecules (etchants, CO2 and halides of Si, Ga, Ge and Sn), BEB on Hartree–Fock's levels is off by a mean of 1.54 Å² (20.6%), and it misses the limits that were set beforehand (20% in values, 50% in their differences, and 85% of those with the right sign). Its mean signed error is -9.8%, and its largest is 3.71 Å². Its differences between related molecules are 38% off, and 10 of the 11 that are clearly not zero have the right sign. On those 13, BEB on G₀W₀'s levels is off by 22.7%, and misses the limits too. On 7 more (alcohols, oxides of nitrogen and C2H2), which are too few to judge, the two are off by 12.5% and 20.6%, or 16.1% and 19.5% with a rough value for SiMe4.", "The rates, and the cross sections away from the peak, aren't checked.", "On 240 measured photoelectron bands up to 20 eV, of 50 small closed-shell molecules with no metal (matched in order), G₀W₀ is off by a mean of 0.24 eV (1.6%) and at most 1.0 eV, which passes the limit of 3% that was set beforehand. On 58 measured first bands of closed shells, many with heavy atoms, G₀W₀ is off by a mean of 0.15 eV (1.3%) and at most 0.5 eV, which passes the limit of 3% that was set beforehand. Radicals' aren't checked.", "On 16 measured polarisabilities (of hydrides, halides, three metallocenes and OsO4), ωB97M-V is off by a mean of 0.31 Å³ (3.6%), which passes the limit of 6% that was set beforehand, as do its trends. It had no case like this one, so this counts as unchecked."], "vertical_ionisation_energy_eV": {"ωB97M-V": 9.43, "PBE0-D3(BJ)": 9.62, "r²SCAN-D4": 9.62, "B2GP-PLYP-D3(BJ)": 9.39, "CCSD(T)": 9.33}, "Hartree–Fock_orbitals_[binding_eV,kinetic_eV,electrons]": [[10.3, 22.1, 2, "moved to the ionisation energy"], [11.3, 16.3, 2], [13.4, 20.3, 1], [14.6, 18.0, 2], [14.6, 21.6, 1], [19.5, 14.4, 1], [23.6, 14.9, 1], [28.6, 11.8, 1], [30.4, 11.4, 1]], "BEB_cross_section_Å²": {"10 eV": 0.106, "12 eV": 0.589, "15 eV": 1.6, "20 eV": 3.37, "30 eV": 5.52, "50 eV": 6.96, "70 eV": 7.03, "100 eV": 6.56, "200 eV": 4.88, "500 eV": 2.72, "1000 eV": 1.61}, "its_peak": {"eV": 62, "Å²": 7.07}, "BEB_rate_coefficient_for_Maxwellian_electrons_m³_per_s": {"kT = 2 eV": {"value": 2.9e-16, "with_the_methods'_highest_and_lowest_ionisation_energies": [2.7e-16, 3.1e-16]}, "kT = 3 eV": {"value": 2.1e-15, "with_the_methods'_highest_and_lowest_ionisation_energies": [2e-15, 2.2e-15]}, "kT = 5 eV": {"value": 1.2e-14, "with_the_methods'_highest_and_lowest_ionisation_energies": [1.2e-14, 1.3e-14]}, "kT = 10 eV": {"value": 5.8e-14, "with_the_methods'_highest_and_lowest_ionisation_energies": [5.6e-14, 5.8e-14]}}, "on_G₀W₀'s_levels": {"G₀W₀_levels_[binding_eV,kinetic_eV,electrons,make-up]": [[9.6, 22.1, 2, "100% S 3p"], [11.8, 17.1, 2, "97% S 3p"], [13.2, 20.6, 1, "79% S 3p"], [13.3, 17.8, 2, "98% S 3p"], [14.0, 21.3, 1, "82% S 3p"], [18.4, 14.7, 1, "80% S 3s, 20% S 3p"], [20.2, 14.9, 1, "82% S 3s"], [25.1, 11.8, 1, "82% S 3s"], [25.6, 11.6, 1, "85% S 3s"]], "BEB_cross_section_Å²": {"10 eV": 0.0783, "12 eV": 0.475, "15 eV": 1.59, "20 eV": 3.42, "30 eV": 5.76, "50 eV": 7.28, "70 eV": 7.35, "100 eV": 6.84, "200 eV": 5.08, "500 eV": 2.83, "1000 eV": 1.67}, "its_peak": {"eV": 61, "Å²": 7.4}, "BEB_rate_coefficient_for_Maxwellian_electrons_m³_per_s": {"kT = 2 eV": 2.7e-16, "kT = 3 eV": 2.1e-15, "kT = 5 eV": 1.2e-14, "kT = 10 eV": 5.9e-14}, "agreement": "Its first level, at 9.56 eV, is 1% above ωB97M-V's vertical ionisation energy without its spin–orbit shift. Its peak is 5% above that on Hartree–Fock's levels, and its rate at kT = 3 eV is 4% below theirs."}, "in_ωB97M-V": {"dipole_moment_D": 0.0, "mean_polarisability_Å³": 6.11}, "atoms_in_ωB97X-D3(BJ)_Å": "S 0.000 0.000 0.000; S -1.864 -0.224 0.055", "run_times": ["ωB97X-D3(BJ) relaxations of a neutral species, with its vibrations, and its single points in four functionals and with spin–orbit coupling, and its ions at that structure, its Hartree–Fock orbitals and its dipole in small fields, in PySCF (2 atoms): 59 s on 4 vCPUs (AMD EPYC).", "ωB97X-D3(BJ) single points of a neutral and its cation, with the neutral's Hartree–Fock orbitals and G0W0 levels, in PySCF (2 atoms): 13 s on 4 vCPUs (AMD EPYC)."]}